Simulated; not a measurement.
{"formula": "Hf4Ir3Cu", "space_group": "Pmm2", "property": "electric field gradients and quadrupole couplings", "method": {"name": "r²SCAN", "program": "dft", "known_error": "These runs use's own PAW data, which differ from the ground state's."}, "notes": ["The gradients are for atoms at rest. Vzz is the tensor's principal value of largest size. A coupling is the size of eQVzz/h, for the isotope's tabulated quadrupole moment Q (Stone, IAEA, INDC(NDS)-0833, 2021). A site's number counts its element's sites in the structure's order.", "Spin–orbit coupling is left out, which can move the gradients at and beside Hf and Ir. In our tests it moved some heavy elements' by next to nothing, and Bi's in Bi₂Se₃ by over half."], "caution": "Some of these results are doubtful; see the notes after them.", "values": {"sites": {"Hf1": {"Vzz_1e21_V_per_m2": -22.9, "asymmetry": 0.05, "isotope": "177Hf", "quadrupole_coupling_size_MHz": 1867, "highest_NQR_line_MHz": 400}, "Hf2": {"Vzz_1e21_V_per_m2": -8.82, "asymmetry": 0.18, "isotope": "177Hf", "quadrupole_coupling_size_MHz": 718, "highest_NQR_line_MHz": 153}, "Hf3": {"Vzz_1e21_V_per_m2": -9.0, "asymmetry": 0.27, "isotope": "177Hf", "quadrupole_coupling_size_MHz": 734, "highest_NQR_line_MHz": 156}, "Hf4": {"Vzz_1e21_V_per_m2": -9.36, "asymmetry": 0.82, "isotope": "177Hf", "quadrupole_coupling_size_MHz": 763, "highest_NQR_line_MHz": 152}, "Ir1": {"Vzz_1e21_V_per_m2": 19.7, "asymmetry": 0.27, "Vzz_axis": "along a", "isotope": "191Ir", "quadrupole_coupling_size_MHz": 390, "highest_NQR_line_MHz": 197}, "Ir2": {"Vzz_1e21_V_per_m2": 19.6, "asymmetry": 0.3, "Vzz_axis": "along a", "isotope": "191Ir", "quadrupole_coupling_size_MHz": 386, "highest_NQR_line_MHz": 196}, "Ir3": {"Vzz_1e21_V_per_m2": 19.4, "asymmetry": 0.1, "Vzz_axis": "along a", "isotope": "191Ir", "quadrupole_coupling_size_MHz": 384, "highest_NQR_line_MHz": 192}, "Cu": {"Vzz_1e21_V_per_m2": 4.99, "asymmetry": 0.04, "isotope": "63Cu", "quadrupole_coupling_size_MHz": 26.5, "highest_NQR_line_MHz": 13.3}}}, "structure": {"cell": {"a": 3.169, "b": 4.388, "c": 10.174}, "sites": [["Hf", "1a", 0, 0, 0], ["Hf", "1b", 0, 0.5, 0.2888], ["Hf", "1c", 0.5, 0, 0.4997], ["Hf", "1d", 0.5, 0.5, 0.7835], ["Ir", "1a", 0, 0, 0.7406], ["Ir", "1b", 0, 0.5, 0.5506], ["Ir", "1c", 0.5, 0, 0.2228], ["Cu", "1d", 0.5, 0.5, 0.0588]], "relaxed_in": "r²SCAN", "starting_structure": "a guess, made by putting other elements into another crystal's structure, and relaxing or resizing it with learned potentials"}, "ground_state": {"method": "r²SCAN", "program": "dft", "energy_above_hull_meV_per_atom": 33, "magnetic_order": "none"}, "notes_on_the_results": {"notes": ["By Löwdin's projections in the DFT code, Ir1's d orbitals hold 7.99 electrons, and dxy + dx²−y² − (dxz + dyz)/2 − dz² is +0.04, with z along the axis of Vzz; Ir2's d orbitals hold 7.99 electrons, and dxy + dx²−y² − (dxz + dyz)/2 − dz² is +0.03, with z along the axis of Vzz; Ir3's d orbitals hold 8.02 electrons, and dxy + dx²−y² − (dxz + dyz)/2 − dz² is +0.03, with z along the axis of Vzz. These counts move charge from anions to cations, so they compare only between sites with like neighbours, and to about 0.03 electron. A positive imbalance makes Vzz more positive, but uneven p orbitals, which aren't counted, often outweigh it.", "The gradient at Ir1, Ir2 and Ir3 is less sure than the known error says.", "At Hf1, Hf2, Hf3, Hf4 and Cu, a coarser mesh of k-points may change the gradient by up to a quarter, or by 0.04 × 10²¹ V/m² where it is small.", "Where the asymmetry is near 1, Vzz's sign and axis say little."]}, "run_times": {"this_property": ["r²SCAN single point with electric field gradients (8 atoms, 2,808 k-points): 44 s on 16 vCPUs (Intel Xeon).", "r²SCAN single point with electric field gradients on a coarser k-mesh as a check (8 atoms, 1,320 k-points): 88 s on 4 vCPUs (Intel Xeon).", "r²SCAN single point (8 atoms, 648 k-points): 1.9 min on 4 vCPUs (AMD EPYC).", "Together these used 25 vCPU-minutes."]}}